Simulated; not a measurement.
{"formula": "C30H32N2O8", "space_group": "P-1", "property": "orbital make-up of the electronic states", "method": {"name": "r²SCAN+rVV10, with Löwdin's projections of the states", "program": "our DFT code", "known_error": "In our tests on 61 crystals, our DFT code and VASP agreed within 0.05 eV on a centre and 1 point on a share nine times in ten, but another choice of orbitals often changes a share by 10 to 60% of itself, and typically moves a centre by 0.1 eV, or by 0.3 for an early metal's d and 0.7 for a metal's p."}, "notes": ["Our DFT code projects the states on free atoms' orbitals, made orthogonal by Löwdin's method, and our own script averages over energy, so counts and shares are approximate.", "A shell's centre is the mean energy of the middle 80% of its filled states, over all its element's atoms, and its marks are the means around their 10% and 90% points. Its count includes its share of the bonds, so a formally empty shell has one too.", "Energies are from the valence-band top, and states are counted down to −12 eV. A shell may have gaps between its marks, so its centre is a mean and needn't be a level. Weight in a distant band can pull a mark far out, and the centre too.", "The shares of the highest filled and the lowest empty state are means over any states that are degenerate with them. Those within 0.3 eV can differ, since a flatter band nearby can outweigh that state.", "The rest of the states lies in shells that aren't named, such as most elements' outer s, or in no orbital, as between the atoms.", "The remaining notes are on the crystal's structure and ground state.", "In a crystal of molecules, the gap in r²SCAN+rVV10 was typically 35 to 45% narrower than by G₀W₀ in our tests."], "caution": "Some of these results are doubtful; see the notes after them.", "values": {"filled_shells": {"C 2p": {"electrons_per_atom": 2.7, "centre_eV": -5.62, "lower_mark_eV": -9.5, "upper_mark_eV": -1.6}, "H 1s": {"electrons_per_atom": 0.6, "centre_eV": -6.01, "lower_mark_eV": -9.9, "upper_mark_eV": -3.5}, "O 2p": {"electrons_per_atom": 4.3, "centre_eV": -4.93, "lower_mark_eV": -8.6, "upper_mark_eV": -1.9}, "N 2p": {"electrons_per_atom": 3.4, "centre_eV": -6.4, "lower_mark_eV": -10.9, "upper_mark_eV": -1.8}}, "shares_within_0.3_eV_of_the_valence_band_top_percent": {"C 2p": 89, "O 2p": 5, "N 2p": 4, "the rest": 1}, "shares_within_0.3_eV_of_the_conduction_band_bottom_percent": {"C 2p": 67, "O 2p": 17, "N 2p": 12, "H 1s": 1, "the rest": 4}, "shares_of_the_highest_filled_state_percent": {"C 2p": 90, "N 2p": 5, "O 2p": 4, "the rest": 1}, "shares_of_the_lowest_empty_state_percent": {"C 2p": 67, "O 2p": 17, "N 2p": 11, "H 1s": 1, "the rest": 4}}, "structure": {"cell": {"a": 7.81, "b": 9.05, "c": 9.669, "alpha": 106.8, "beta": 103.98, "gamma": 89.08}, "sites": [["C", "2i", 0.0281, 0.0131, 0.0795], ["C", "2i", 0.0634, 0.9435, 0.2884], ["C", "2i", 0.116, 0.14, 0.2015], ["C", "2i", 0.1355, 0.0929, 0.3341], ["C", "2i", 0.1563, 0.3282, 0.5514], ["C", "2i", 0.194, 0.2808, 0.1933], ["C", "2i", 0.1992, 0.1769, 0.4929], ["C", "2i", 0.2107, 0.4, 0.705], ["C", "2i", 0.2367, 0.6285, 0.9076], ["C", "2i", 0.2962, 0.6298, 0.3598], ["C", "2i", 0.2927, 0.0956, 0.5883], ["C", "2i", 0.301, 0.32, 0.8007], ["C", "2i", 0.3391, 0.1667, 0.7412], ["C", "2i", 0.4037, 0.492, 0.3153], ["C", "2i", 0.4346, 0.9322, 0.7888], ["H", "2i", 0.0453, 0.8695, 0.354], ["H", "2i", 0.0602, 0.2062, 0.9293], ["H", "2i", 0.0819, 0.3912, 0.4793], ["H", "2i", 0.1672, 0.6155, 0.2808], ["H", "2i", 0.1794, 0.576, 0.976], ["H", "2i", 0.1979, 0.7468, 0.9226], ["H", "2i", 0.2759, 0.6457, 0.4711], ["H", "2i", 0.3247, -0.0219, 0.5412], ["H", "2i", 0.3365, 0.3703, 0.9203], ["H", "2i", 0.3665, 0.7334, 0.3604], ["H", "2i", 0.3808, 0.6285, 0.9404], ["H", "2i", 0.3031, 0.8738, 0.7367], ["H", "2i", 0.4242, 0.4768, 0.2047], ["H", "2i", 0.5033, 0.1046, 0.1139], ["H", "2i", 0.4833, 0.0958, 0.2911], ["H", "2i", 0.4684, 0.4978, 0.6057], ["O", "2i", 0.1597, 0.3333, 0.0861], ["O", "2i", 0.171, 0.5502, 0.7527], ["O", "2i", 0.3187, 0.3513, 0.3162], ["O", "2i", 0.4209, 0.0952, 0.843], ["N", "2i", -0.0019, 0.1015, 0.8616]], "relaxed_in": "r²SCAN+rVV10", "starting_structure": "a measured one from the Crystallography Open Database"}, "ground_state": {"method": "r²SCAN+rVV10", "program": "our DFT code", "energy_above_hull_meV_per_atom": 203, "magnetic_order": "none"}, "notes_on_the_results": {"notes": ["What a shell has below the lowest energy that is counted, as in the 2s bands of N, O and F, is left out, so its count can be short. That limit may run through a band here, so the marks and centres of N 2p may depend on it.", "The remaining notes are on the crystal's structure and ground state.", "Its volume ends 6% smaller and its cell's a ends 7% shorter than in the measured structure from which it began. The calculation leaves out thermal and zero-point expansion."]}, "run_times": {"this_property": ["Our DFT code, r²SCAN+rVV10 single point with density of states (72 atoms, 36 k-points, 392-point k-mesh for the density of states): 2.8 min on 16 vCPUs (AMD EPYC)."]}}